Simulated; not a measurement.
{"formula": "MnGa", "space_group": "R-3m", "property": "Bader charges", "method": {"name": "r²SCAN, with Bader's analysis of the density", "program": "our DFT code", "known_error": "In our tests on over 100 crystals, our DFT code's and VASP's mean charges of an element differed by 0.01 e in the median, and by about 0.3 e at most, in perchlorates, where our DFT code's match a calculation with all the electrons."}, "notes": ["Sites are numbered by element in the order of the structure's list, and are given only where an element's atoms differ by 0.05 e or more.", "A Bader charge is not an oxidation state: in a salt it's usually smaller, and in an alloy it also counts how the atoms share the space.", "Our own script averages the atoms' charges, and gives any maximum of the density on a bond between two like atoms of a non-metal or metalloid to those atoms.", "Electrons between the atoms, as in an electride, count as an atom's unless the density has a maximum there.", "The remaining notes are on the crystal's structure and ground state.", "A real form can lie above another if it is made at high pressure or temperature. DFT can also misrank two forms, as r²SCAN puts rutile above anatase, and hcp Co above bcc.", "r²SCAN can give a metal moments that are too large, or that the real one lacks, and can choose the wrong order.", "r²SCAN's large moments on Mn made several metals' volumes over 5% too large in our tests."], "caution": "The crystal's structure or ground state is in some doubt; see the notes after the results.", "values": {"mean_charges_e": {"Mn": 0.27, "Ga": -0.27}, "charges_of_unlike_sites_e": {"Mn1": 0.05, "Mn2": 0.29, "Mn3": 0.28, "Ga1": -0.46, "Ga2": -0.28, "Ga3": -0.22}, "mean_basin_volumes_Å3": {"Mn": 12.8, "Ga": 16.3}}, "structure": {"cell": {"a": 12.684, "c": 8.157}, "sites": [["Mn", "3a", 0, 0, 0], ["Mn", "18h", 0.074, 0.926, 0.2503], ["Mn", "18h", 0.1217, 0.8783, 0.5634], ["Ga", "3b", 0, 0, 0.5], ["Ga", "18f", 0.3743, 0, 0], ["Ga", "18h", 0.1157, 0.8843, 0.922]], "relaxed_in": "r²SCAN", "starting_structure": "a calculated one from the Materials Project"}, "ground_state": {"method": "r²SCAN", "program": "our DFT code", "energy_above_hull_meV_per_atom": 67, "magnetic_order": "antiferromagnetic"}, "notes_on_the_results": {"notes": ["The remaining notes are on the crystal's structure and ground state.", "The crystal lies 67 meV per atom above another structure of this formula, one from the Materials Project in space group P4/mmm.", "In its magnetic order, a distortion shifts atoms by up to 0.08 Å, which is averaged out in the structure that is given."]}, "run_times": {"this_property": ["Our DFT code, r²SCAN single point with Bader charges (52 atoms, 112 k-points, spin-polarised): 11 min on 16 vCPUs (AMD EPYC)."]}}